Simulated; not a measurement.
{"property": "core-level binding energies and their shifts (XPS)", "surface": "Si(111), with one H on each top Si atom", "species": "Cl2 (chlorine), after a reaction on the surface. It is split into 2 × Cl (bonded to the surface's Si). Within the adsorbate 1 Cl–Cl bond opened. Within the slab 1 Si–Si and 1 Si–H bonds opened and 1 Si–H bond formed.", "structure_from": "r²SCAN+rVV10 in our DFT code relaxed it, after a search with a learned potential. That search was for the whole adsorbate and met this product on the way, so other products may lie lower, and the barrier to it wasn't calculated. In that functional it lies at -2.56 eV from the clean slab and the free adsorbate.", "series": ["Core levels of the products of the adsorption of the halogens on Si(111), with one H on each top Si atom, changing the halogen", "Core levels of the products of the adsorption of chlorinating gases on Si(111), with one H on each top Si atom, changing the gas", "Core levels of the products of the adsorption of Cl2 on H-ended Si, changing the face", "Core levels of the products of the adsorption of Cl2 on Si(111), changing how the surface is ended"], "slab": "The slab was cut from the bulk crystal, with 3 bilayers and an H-capped back. The lowest bilayer and its H are held. Here its cell has 54 Si, 18 H and 2 Cl in all, on 1.15 nm², which makes 0.87 of the added species per nm².", "definition": "A binding energy is the energy that takes one electron out of that atom's core shell, with the other electrons relaxed and the nuclei held, as in the main line of an X-ray photoelectron spectrum (XPS). It counts from the clean face's vacuum level, with the substrate's own lines held where they are on the clean face, as spectra are aligned in practice. A measured spectrum counts from the sample's Fermi level, and so lies several eV lower, so it's the distances between the lines here, the substrate's included, that compare with one. A shift is this line less the other, so that a positive one is a higher binding energy. Its initial-state part is the change in the depth of the shell's Kohn–Sham level without a hole, and its final-state part is the rest, which is negative where the hole is better screened. Satellites, multiplets and vibrations are left out.", "method": "Plane-wave PAW DFT in VASP 6.6.1, in r²SCAN, HSE06 and PBEsol, all on that one structure, with a cutoff of 450 eV, real-space projectors, Gaussian smearing of 0.05 eV, a shifted 2×2 mesh, and the Coulomb kernel cut off across the vacuum. The PAW files are Si_GW, H and Cl_GW. Each energy is the difference of two self-consistent total energies, with and without the hole (ΔSCF). The hole is spherical and has no spin, and the rest of the core is frozen. The runs have no spin. The electron leaves the slab. Our own classical correction turns the thin slab, with a hole in every cell, into a thick solid with one hole. It treats the hole as a charge in a layered dielectric (after Komsa and Pasquarello, Phys. Rev. Lett. 110, 095505, 2013), whose permittivity is the slab's own answer to a field in r²SCAN. With a hole the bands' fillings are held, with few or no empty bands, so VASP's warnings of too few bands and of their order are expected. The energy is minimised until a step gains under 3 meV, or for at most 16 steps (twice, if those still gain over 30), in PBEsol from the ground state's orbitals, and then in each other functional from the last one's. That aims at the state which grows out of the ground state, though where the hole pulls an empty level down, electrons can drift into it. HSE06 took one point of that mesh, plus r²SCAN's change from there to the whole mesh. Charges are Bader's, from critic2, and count the hole's own. They're only a rough guide to a shift, since a hole makes its atom's basin swell, and the border between two atoms of one element moves easily. So a species' gain of Bader electrons overstates what the hole draws from the slab, most of all where its atom is bonded to the surface. A bond here is a distance within about 0.4 Å of the sum of two covalent radii.", "scale": "The calculation gives only differences, so each functional is made to match one measured line of each element, which no shift depends on: Cl 2p3/2 at 207.39 eV in HCl gas (as given by Beach, 1985); Si 2p3/2 at 107.1 eV in SiH4 gas (our estimate from the 107.3 eV that Ozaki et al., 2016 give for Si 2p, which we take for the doublet's centre).", "known_errors": "Our lab check was on bare and ended faces of Si, Ge, diamond and SiC, small organic molecules on Si and Ge, and bare III–V faces. r²SCAN missed 31 measured shifts between two lines of one element in one sample by 0.12 eV on average, or 25% of their mean size (HSE06 by 0.12 eV and PBEsol by 0.14 eV), and by 0.6 at most, and had the right sign in 24 of the 25 of 0.2 eV or more. It missed 6 distances between lines of unlike elements by 0.17 eV on average, or 0.06% (HSE06 by 0.16 eV and PBEsol by 0.24 eV), and by 0.3 at most. In a change of those from one species or surface to another it missed by 0.23 eV, or 25% of the changes' mean size. That met our own marks. On the molecules by which we chose the PAW files, r²SCAN's shifts differed on average from those of all-electron PySCF, whose whole core relaxes, by 0.09 eV for Cl (3%; 7 molecules; 0.03 eV in the final-state part alone) and 0.18 eV for Si (7%; 6 molecules; 0.11 eV in the final-state part alone). In tests on a few insulators and semiconductors, a line moved by 0.03 eV on average and 0.16 at most with the holes twice as far apart, at the same coverage (21 holes, in PBEsol); by 0.03 eV on average and 0.10 at most with a thicker slab (9 holes, in PBEsol); by 0.01 eV on average and 0.08 at most with a finer k-mesh (15 holes, in PBEsol); by 0.03 eV on average and 0.13 at most with a cutoff of 600 eV and exact projectors (9 holes, in r²SCAN). No shift of a surface species from a free molecule was checked against measurements, and such a one also has the error of the face's vacuum level. The lines are for this coverage, and include the field of the species in the other cells. In three PBEsol tests outside metals, a quarter of the coverage moved a line by 0.14 to 0.37 eV, or 14 to 27% of the species' change to the vacuum level. A line also depends on its structure: bonds 0.02 Å shorter moved one molecule's Hf 4f by 0.22 eV.", "substrate": {"about": "Its own lines are of a hole on one atom near the clean slab's middle, which is only 4 Å under its outermost atoms, moved by their initial-state shifts to the mean of that element's atoms there.", "binding_energy_eV": {"Si 2p3/2": {"r²SCAN": 103.99, "HSE06": 104.06, "PBEsol": 104.13}}, "electronic_permittivity_in_the_slab's_middle_in_r²SCAN": 10.5, "change_of_the_vacuum_level_from_the_clean_face's_in_r²SCAN_eV": 0.33}, "lines": [{"line": "Cl 2p3/2", "atom": "Cl1", "which_is": "Cl, bonded to Si of the surface", "atoms_like_it_with_itself": 2, "bond_lengths_ang": {"surface Si": [2.11]}, "height_over_the_clean_face's_outermost_heavy_atom_ang": 2.2, "binding_energy_eV": {"r²SCAN": 203.6, "HSE06": 203.56, "PBEsol": 203.61}, "shifts": [{"from": "free Cl2's Cl bonded to Cl", "eV": {"r²SCAN": -4.32, "HSE06": -4.33, "PBEsol": -4.3}, "initial-state_part_in_r²SCAN_eV": -1.75, "final-state_part_in_r²SCAN_eV": -2.57}], "in_r²SCAN": {"bader_charge_without_and_with_the_hole_e": [-0.74, -0.03], "species'_gain_of_bader_electrons_with_the_hole": 0.25, "range_of_the_like_atoms'_initial-state_shifts_from_this_one_eV": [0.0, 0.27], "correction_for_the_hole's_images_already_included_eV": 2.61}}, {"line": "Si 2p3/2", "atom": "Si2", "which_is": "surface Si bonded to 2 Si, and to 2 Cl of the species", "atoms_like_it_with_itself": 1, "bond_lengths_ang": {"Si": [2.38, 2.38], "species Cl": [2.09, 2.11]}, "height_over_the_clean_face's_outermost_heavy_atom_ang": 0.7, "binding_energy_eV": {"r²SCAN": 105.92, "HSE06": 106.02, "PBEsol": 105.87}, "shifts": [{"from": "the substrate's own line", "eV": {"r²SCAN": 1.93, "HSE06": 1.95, "PBEsol": 1.75}, "initial-state_part_in_r²SCAN_eV": 1.57, "final-state_part_in_r²SCAN_eV": 0.36}], "in_r²SCAN": {"bader_charge_without_and_with_the_hole_e": [1.22, 0.35], "correction_for_the_hole's_images_already_included_eV": 2.42}}, {"line": "Si 2p3/2", "atom": "Si3", "which_is": "surface Si bonded to H and 3 Si", "atoms_like_it_with_itself": 1, "bond_lengths_ang": {"H": [1.5], "Si": [2.31, 2.33, 2.33]}, "height_over_the_clean_face's_outermost_heavy_atom_ang": -0.9, "binding_energy_eV": {"r²SCAN": 104.06, "HSE06": 104.13, "PBEsol": 104.16}, "shifts": [{"from": "the substrate's own line", "eV": {"r²SCAN": 0.07, "HSE06": 0.07, "PBEsol": 0.04}, "initial-state_part_in_r²SCAN_eV": -0.12, "final-state_part_in_r²SCAN_eV": 0.19}], "in_r²SCAN": {"bader_charge_without_and_with_the_hole_e": [0.47, -0.84], "correction_for_the_hole's_images_already_included_eV": 2.3}}], "agreement_of_the_functionals": {"shifts_whose_sign_they_agree_on": 2, "shifts_whose_sign_they_disagree_on": 0, "other_shifts_within_0.1_eV_of_zero_in_one_or_more": 1, "their_mean_span": "0.09 eV, or 4% of the shifts' mean size"}, "clean_face's_top_atoms'_binding_energies_in_r²SCAN_eV": ["Si bonded to H and 3 Si, 0.0 Å deep: 104.18", "Si bonded to 4 Si, 0.8 Å deep: 104.00"], "structure": {"about": "In Å, with z along the outward normal. The atoms with lines are numbered, and the rest of the species and the slab's nearest atoms follow.", "cell_ang": [[11.531, 0.0, 0.0], [-5.766, 9.986, 0.0], [0.0, 0.0, 21.0]], "atoms": ["Cl1 0.00 0.00 0.00", "Si2 0.00 -1.40 -1.57", "Si3 0.00 -4.36 -3.15", "Cl 0.01 -3.06 -0.31", "H 0.00 -2.87 -3.00", "Si 0.00 -4.35 -5.46", "Si -1.92 -5.35 -2.28", "Si 1.92 -5.35 -2.28", "Si -1.94 -0.86 -2.85", "Si 1.94 -0.86 -2.85", "H -2.16 1.56 -0.77", "H 2.16 1.56 -0.76", "H -1.88 -5.43 -0.79", "H 1.88 -5.43 -0.79", "Si -1.99 1.41 -2.24", "Si 1.99 1.41 -2.24"]}, "run_times": ["the ground state of a slab in VASP, in PBEsol and then r²SCAN, with its answer to a field (74 atoms): 348 s on 16 vCPUs (AMD EPYC).", "the ground state of a slab in VASP, in PBEsol and then r²SCAN and then HSE06 (74 atoms): 307 s on 16 vCPUs (Intel Xeon).", "a core hole of a slab in VASP, in PBEsol and then r²SCAN, 3 runs (74 atoms): 172 to 264 s each on 16 vCPUs (AMD EPYC).", "a core hole of a slab in VASP, in PBEsol and then r²SCAN and then HSE06, 3 runs (74 atoms): 272 to 322 s each on 16 vCPUs (AMD EPYC)."]}